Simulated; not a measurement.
{"formula": "Cs2Cu3NiF10", "space_group": "P-1", "property": "magnetic ground state among collinear orders", "method": {"name": "r²SCAN+U (U = 2.4 eV on Ni)", "program": "dft", "known_error": "On oxides and halides with a U in our tests, it told rightly whether a magnet has a net moment or is an antiferromagnet in 158 of 184, missed measured ordered moments by 0.3 μB on average, and gave an order to 10 of 11 that really have none. Its competing phases and elements may have used any of our builds. Put on one zero, their energies agreed within 0.13 meV per atom in nine of ten, but about one magnetic run in fifty ended in another state."}, "notes": ["The moments are spins alone, and a site's is that within a sphere whose radius is about 0.4 of its atom's shortest bond.", "A label such as Cu1 counts that element's sites, in the structure's order."], "caution": "Some of these results are doubtful; see the notes after them.", "values": {"magnetic_order": "ferrimagnetic", "kind_of_order_is_decided_in_this_method": true, "net_moment_μB_per_formula_unit": 1.0, "magnetisation_T": 0.047, "site_moments_μB": {"Cu1": 0.76, "Cu2": 0.72, "Cu3": 0.79, "Ni": -1.72, "F1": 0.07, "F3": 0.04, "F4": 0.1, "F5": 0.03}, "list_of_orders": [{"order": "the ground state's order (spins opposed in none of the Cu1–Cu3 pairs at 3.25 Å, none of the Cu1–Cu2 pairs at 3.42 Å, all of the Cu3–Ni pairs at 3.56 Å, all of the Cu1–Ni pairs at 3.58 Å and all of the Cu2–Ni pairs at 3.60 Å)", "energy_meV_per_magnetic_atom": -21}, {"order": "spins opposed in half of the Cu1–Cu3 pairs at 3.25 Å, half of the Cu1–Cu2 pairs at 3.42 Å, all of the Cu3–Ni pairs at 3.56 Å, half of the Cu1–Ni pairs at 3.58 Å and all of the Cu2–Ni pairs at 3.60 Å", "energy_meV_per_magnetic_atom": -17.3}, {"order": "spins opposed in none of the Cu1–Cu3 pairs at 3.25 Å, half of the Cu1–Cu2 pairs at 3.42 Å, all of the Cu3–Ni pairs at 3.56 Å, all of the Cu1–Ni pairs at 3.58 Å and half of the Cu2–Ni pairs at 3.60 Å", "energy_meV_per_magnetic_atom": -16.8}, {"order": "spins opposed in all of the Cu1–Cu3 pairs at 3.25 Å, none of the Cu1–Cu2 pairs at 3.42 Å, none of the Cu3–Ni pairs at 3.56 Å, all of the Cu1–Ni pairs at 3.58 Å and all of the Cu2–Ni pairs at 3.60 Å", "energy_meV_per_magnetic_atom": -12.5}, {"order": "parallel spins", "energy_meV_per_magnetic_atom": 0}]}, "structure": {"cell": {"a": 6.484, "b": 6.828, "c": 7.135, "alpha": 98.68, "beta": 116.7, "gamma": 110.44}, "sites": [["Cs", "2i", 0.2272, 0.3693, 0.6304], ["Cu", "1a", 0, 0, 0], ["Cu", "1c", 0, 0.5, 0], ["Cu", "1d", 0.5, 0, 0], ["Ni", "1f", 0.5, 0, 0.5], ["F", "2i", 0.1333, 0.7195, 0.9018], ["F", "2i", 0.1914, 0.0337, 0.3033], ["F", "2i", 0.2859, 0.6669, 0.3052], ["F", "2i", 0.3163, 0.1811, 0.0172], ["F", "2i", 0.3519, 0.9471, 0.6905]], "relaxed_in": "r²SCAN+U (U = 2.4 eV on Ni)", "starting_structure": "a calculated one from the Alexandria database"}, "ground_state": {"method": "r²SCAN+U", "program": "dft", "energy_above_hull_meV_per_atom": 0}, "notes_on_the_results": {"notes": ["By their coarse meshes of k-points, the list's energies can be several meV off.", "Spins are parallel out to 3.41 Å, and opposed in all of the Cu3–Ni pairs at 3.57 Å and in all of the Cu1–Ni pairs at 3.58 Å. The pairs that F bridges at over 140° are Cu–F–Cu at 3.80 Å (141°), all parallel.", "This is the lowest state found from 33 collinear starts. The list's distances and energies, per Cu or Ni atom, are from rougher runs with fewer k-points, on the structure relaxed from parallel spins. With the two compared states relaxed and with the full k-points, this state lies 22 meV per Cu or Ni atom below parallel spins. The list leaves out further states, from −16.7 up.", "The crystal has moments on Cu, which has no U, and in our tests on such compounds the gap in r²SCAN+U was typically a third of HSE06's."]}}